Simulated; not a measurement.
{"formula": "CoNi2", "space_group": "Pnma", "property": "Bader charges", "method": {"name": "r²SCAN, with Bader's analysis of the density", "program": "our DFT code", "known_error": "In our tests on over 100 crystals, our DFT code's and VASP's mean charges of an element differed by 0.01 e in the median, and by about 0.3 e at most, in perchlorates, where our DFT code's match a calculation with all the electrons."}, "notes": ["A Bader charge is not an oxidation state: in a salt it's usually smaller, and in an alloy it also counts how the atoms share the space.", "Our own script averages the atoms' charges, and gives any maximum of the density on a bond between two like atoms of a non-metal or metalloid to those atoms.", "Electrons between the atoms, as in an electride, count as an atom's unless the density has a maximum there.", "The remaining notes are on the crystal's structure and ground state.", "r²SCAN puts the magnetic metals Cr, Fe and Co too low in energy beside many of their compounds, so one that has been made can seem unstable, most of all where that element is among its competing phases.", "r²SCAN can give a metal moments that are too large, or that the real one lacks, and can choose the wrong order."], "values": {"mean_charges_e": {"Co": 0.18, "Ni": -0.09}, "mean_basin_volumes_Å3": {"Co": 10.3, "Ni": 10.7}}, "structure": {"cell": {"a": 4.941, "b": 3.461, "c": 7.424}, "sites": [["Co", "4c", 0.1178, 0.25, 0.0784], ["Ni", "4c", 0.1205, 0.25, 0.4145], ["Ni", "4c", 0.1338, 0.25, 0.7497]], "relaxed_in": "r²SCAN", "starting_structure": "a calculated one from the Alexandria database"}, "ground_state": {"method": "r²SCAN", "program": "our DFT code", "energy_above_hull_meV_per_atom": 10, "magnetic_order": "ferromagnetic"}, "run_times": {"this_property": ["Our DFT code, r²SCAN single point with Bader charges (12 atoms, 700 k-points, spin-polarised): 3.1 min on 16 vCPUs (Intel Xeon)."]}}